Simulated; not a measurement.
{"formula": "Ba5Sn2Bi", "space_group": "I4/mcm", "property": "magnetic ground state among collinear orders", "method": {"name": "r²SCAN", "program": "dft", "known_error": "On insulators without a U in our tests, it told rightly whether a magnet has a net moment or is an antiferromagnet in 124 of 135, missed measured ordered moments by 0.4 μB on average, and gave an order to 9 of 22 that really have none. Its competing phases and elements may have used any of our builds. Put on one zero, their energies agreed within 0.13 meV per atom in nine of ten, but about one magnetic run in fifty ended in another state."}, "notes": ["The moments are spins alone, and a site's is that within a sphere whose radius is about 0.4 of its atom's shortest bond.", "A label such as Ba2 counts that element's sites, in the structure's order.", "The values leave out spin–orbit coupling.", "Without spin–orbit coupling, the gap in r²SCAN of a compound of Pb, Bi or Po can be far wider than the real one, as it is in PbTe and Bi₂Te₃."], "caution": "Some of these results are doubtful; see the notes after them.", "values": {"magnetic_order": "antiferromagnetic", "kind_of_order_is_decided_in_this_method": true, "net_moment_μB_per_formula_unit": 0.0, "site_moments_μB": {"Ba2": [0.05, -0.05], "Bi": [0.01, -0.01]}, "list_of_orders": [{"order": "spins opposed in half of the Ba2–Ba2 pairs at 4.07 Å and half at 4.80 Å", "energy_meV_per_magnetic_atom": -4.5}, {"order": "spins opposed in half of the Ba2–Ba2 pairs at 4.07 Å and 2/5 at 4.80 Å", "energy_meV_per_magnetic_atom": -4.0}, {"order": "the ground state's order (spins opposed in none of the Ba2–Ba2 pairs at 4.07 Å and 1/5 at 4.80 Å)", "energy_meV_per_magnetic_atom": -3.0}, {"order": "parallel spins", "energy_meV_per_magnetic_atom": 0}, {"order": "spins opposed in all of the Ba2–Ba2 pairs at 4.07 Å and all at 4.80 Å", "energy_meV_per_magnetic_atom": 0.0}]}, "structure": {"cell": {"a": 9.18, "c": 16.662}, "sites": [["Ba", "4c", 0, 0, 0], ["Ba", "16l", 0.172, 0.672, 0.1441], ["Sn", "8h", 0.3837, 0.8837, 0], ["Bi", "4a", 0, 0, 0.25]], "relaxed_in": "r²SCAN", "starting_structure": "a calculated one from the Alexandria database"}, "ground_state": {"method": "r²SCAN", "program": "dft", "energy_above_hull_meV_per_atom": 1}, "notes_on_the_results": {"notes": ["By their coarse meshes of k-points, the list's energies can be several meV off.", "Spins are parallel out to 4.74 Å, and opposed in 1/5 of the Ba2–Ba2 pairs at 4.81 Å and in all at 6.56 Å. Each spin is spread over several atoms or lies between them. The spin density's absolute value adds up to 0.93 μB per formula unit, and the moments within atomic spheres, without their signs, to 0.22. The state that counts as parallel spins has a net moment of 1.00 μB per formula unit.", "This is the lowest state found from 17 collinear starts. The list's distances and energies, per magnetic atom, are from rougher runs with fewer k-points, on the structure relaxed from parallel spins. With the two compared states relaxed and with the full k-points, this state lies 3.4 meV per magnetic atom below parallel spins. Most of the moment lies outside the spheres of the atoms that count as magnetic, so these energies aren't couplings between those atoms' spins. The list leaves out the starts that lost their opposed spins, or that were compared only on other k-points. With the full k-points, the start that is lowest in the list ends 1.2 meV per magnetic atom above this order, before either is relaxed. The atoms that count as magnetic here are 4/5 of the Ba.", "The ground state's band edges weren't searched for again with spin–orbit coupling, so its gap with that may be too wide."]}}